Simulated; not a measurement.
{"material": "amorphous Ba₂Y₂O₅ on InP", "family": "amorphous insulators on silicon, germanium and other cubic channels", "design": {"channel": "InP", "host": "Y", "guest": "Ba", "share": 0.5, "nitrogen": 0}, "what": "one periodic stack of amorphous Ba₂Y₂O₅ and InP(001), with two interfaces", "formula": "Ba28In48Y28O82P40", "method": "A stack is periodic, with two abrupt interfaces on InP(001), and has no native oxide, interlayer, hydrogen or fixed charge. Both of the channel's faces end in In. The insulator has just enough extra anions to take the electrons of the faces' cut bonds. The insulator was melted and quenched between the faces by the learned potential PET-MAD, with every mass set to 25 u, under restraints that keep the channel whole, its back bonds free of anions, the anions apart and the film unpolarised. Then r²SCAN relaxed it for up to about eight steps at one k-point, with the channel's inner planes held, and lined up the two sides by the potentials at their atoms. The insulator's edges are medians over 6 cells of the glass alone, which PET-MAD quenched and r²SCAN relaxed. They are from PBE0 with 1/ε∞ of exact exchange, in one snapshot of PET-MAD's zero-point and 300 K vibrations. The channel's edges are HSE06's at r²SCAN's lattice, with the valence edge raised as spin–orbit coupling raises r²SCAN's. The code is our DFT code, but for the channel's lattice and spin–orbit shift and the glass's ε∞, which are VASP's.", "check_against_measurements": {"summary": "This method failed its check, against internal photoemission from one group on 12 channels and photoemission from seven groups on silicon. Between channels, a change in the insulator's conduction edge over the channel's valence edge was 0.68 eV off (root mean square), where 0.5 was allowed and predicting no change gives 0.70. A change of insulator was 0.69 eV off for electrons, against 0.64, and 0.87 for holes, against 0.92. Without silica, both were about twice as far off as predicting no change. Against internal photoemission, the conduction edges of insulators other than silica lay 0.5 eV too low on silicon, on average, and 0.5 eV too high on germanium. Barriers for holes were 0.7 eV too high on average, and Al₂O₃'s and HfO₂'s on silicon 0.9 to 2.3 eV too high. Nine of the alloy channels weren't compared, SiGe among them. The channel's gap, which the barrier for electrons subtracts, is unchecked, as are the density, the permittivity and the bonds.", "properties": {}}, "caveats": ["The potential feels no long-range field, and it sets where the ions near the interface end up, and so the interface's dipole. Melting eight pairs again in r²SCAN moved their mean barriers by up to 0.7 eV, and the standard errors leave that out.", "A stack has a gap if r²SCAN gives it over 0.3 eV at its one k-point. The others are averaged in, and the mean is unsound if they are the majority.", "By our own rule, a cell is partly crystallised if its cations' strongest Bragg peak is over half a perfect crystal's. Glassy ones have 0.15 to 0.4 of it, and some lie between.", "The hybrid's gaps of these glasses can miss those of real films by about 2 eV either way. Silica's is 9.9 eV against a measured 8.9 (Afanas'ev and Stesmans, 2000)."], "this_stack": {"electron_barrier_ev": 1.661, "hole_barrier_ev": 1.521, "r2scan_gap_at_one_k_point_ev": 1.771}, "mean_of_all_stacks": {"electron_barrier_ev": 1.801, "hole_barrier_ev": 1.383, "percent_with_a_gap": 100.0}, "partly_crystallised": false, "strongest_bragg_peak_of_the_cations": 0.33, "mean_atom_of_the_channel_faces": {"bonds_to_insulator_anions": 2.25, "bonds_to_insulator_cations": 0.0, "bonds_along_the_face": 0.0, "share_with_under_four_bonds": 0.0}, "largest_force_left_ev_angstrom": 0.065, "quench_ps": 13.8, "structure_from_learned_potential": {"lattice_angstrom": [[11.81, 0.0, 0.0], [0.0, 11.81, 0.0], [0.0, 0.0, 36.209]], "sites_fractional": [["In", 0.9674, 0.9555, 0.4059], ["In", 0.2891, 0.2759, 0.4164], ["In", 0.9765, 0.4954, 0.4075], ["In", 0.267, 0.7642, 0.4029], ["In", 0.4827, 0.9997, 0.4098], ["In", 0.7711, 0.2518, 0.4089], ["In", 0.5131, 0.5084, 0.4047], ["In", 0.7351, 0.7381, 0.3997], ["P", 0.1325, 0.3783, 0.3738], ["P", 0.3696, 0.1336, 0.3688], ["P", 0.1231, 0.8727, 0.3653], ["P", 0.3768, 0.6225, 0.3654], ["P", 0.6311, 0.3656, 0.3688], ["P", 0.883, 0.1179, 0.3678], ["P", 0.6194, 0.8873, 0.3675], ["P", 0.8709, 0.6196, 0.3628], ["In", 0.008, 0.2528, 0.3284], ["In", 0.2489, 0.004, 0.3263], ["In", 0.9995, 0.7477, 0.3247], ["In", 0.2466, 0.4969, 0.3268], ["In", 0.4996, 0.2491, 0.3266], ["In", 0.7509, 0.0024, 0.3259], ["In", 0.5011, 0.7537, 0.3261], ["In", 0.7451, 0.493, 0.3248], ["P", 0.125, 0.125, 0.2854], ["P", 0.375, 0.375, 0.2854], ["P", 0.125, 0.625, 0.2854], ["P", 0.375, 0.875, 0.2854], ["P", 0.625, 0.125, 0.2854], ["P", 0.875, 0.375, 0.2854], ["P", 0.625, 0.625, 0.2854], ["P", 0.875, 0.875, 0.2854], ["In", 0.0, 0.0, 0.2446], ["In", 0.25, 0.25, 0.2446], ["In", 0.0, 0.5, 0.2446], ["In", 0.25, 0.75, 0.2446], ["In", 0.5, 0.0, 0.2446], ["In", 0.75, 0.25, 0.2446], ["In", 0.5, 0.5, 0.2446], ["In", 0.75, 0.75, 0.2446], ["P", 0.125, 0.375, 0.2038], ["P", 0.375, 0.125, 0.2038], ["P", 0.125, 0.875, 0.2038], ["P", 0.375, 0.625, 0.2038], ["P", 0.625, 0.375, 0.2038], ["P", 0.875, 0.125, 0.2038], ["P", 0.625, 0.875, 0.2038], ["P", 0.875, 0.625, 0.2038], ["In", 0.0, 0.25, 0.1631], ["In", 0.25, 0.0, 0.1631], ["In", 0.0, 0.75, 0.1631], ["In", 0.25, 0.5, 0.1631], ["In", 0.5, 0.25, 0.1631], ["In", 0.75, 0.0, 0.1631], ["In", 0.5, 0.75, 0.1631], ["In", 0.75, 0.5, 0.1631], ["P", 0.125, 0.125, 0.1223], ["P", 0.375, 0.375, 0.1223], ["P", 0.125, 0.625, 0.1223], ["P", 0.375, 0.875, 0.1223], ["P", 0.625, 0.125, 0.1223], ["P", 0.875, 0.375, 0.1223], ["P", 0.625, 0.625, 0.1223], ["P", 0.875, 0.875, 0.1223], ["In", 0.0077, 0.9954, 0.0804], ["In", 0.2588, 0.2446, 0.0785], ["In", 0.9954, 0.5043, 0.0792], ["In", 0.238, 0.7633, 0.0812], ["In", 0.4967, 0.0027, 0.0794], ["In", 0.7572, 0.2474, 0.0829], ["In", 0.5049, 0.4937, 0.0839], ["In", 0.7537, 0.7487, 0.0803], ["P", 0.1324, 0.3782, 0.0364], ["P", 0.3781, 0.119, 0.0328], ["P", 0.1337, 0.8903, 0.0346], ["P", 0.38, 0.6325, 0.0495], ["P", 0.636, 0.3764, 0.0431], ["P", 0.8885, 0.1305, 0.0413], ["P", 0.6293, 0.8775, 0.0383], ["P", 0.8841, 0.6403, 0.0355], ["In", 0.0244, 0.2278, 0.9967], ["In", 0.2462, 0.9874, 0.9757], ["In", 0.0266, 0.7917, 0.9808], ["In", 0.2515, 0.5366, 0.0064], ["In", 0.5443, 0.2279, 0.0027], ["In", 0.771, 0.0013, 0.002], ["In", 0.4909, 0.7466, 0.0045], ["In", 0.723, 0.532, 0.0044], ["Y", 0.2481, 0.249, 0.5333], ["Ba", 0.0792, 0.1573, 0.6011], ["O", 0.8692, 0.9072, 0.9655], ["Ba", 0.7534, 0.7309, 0.931], ["Ba", 0.3272, 0.8004, 0.759], ["O", 0.6615, 0.1186, 0.9749], ["O", 0.0541, 0.9205, 0.6875], ["O", 0.3667, 0.9144, 0.8734], ["O", 0.5332, 0.9451, 0.7991], ["Y", 0.8558, 0.2033, 0.8217], ["O", 0.6533, 0.8655, 0.8709], ["Y", 0.1256, 0.7663, 0.6575], ["O", 0.9624, 0.3246, 0.9538], ["O", 0.0273, 0.2211, 0.794], ["O", 0.2064, 0.7068, 0.7122], ["Ba", 0.5461, 0.2511, 0.4797], ["Y", 0.342, 0.1036, 0.8781], ["O", 0.7036, 0.8599, 0.682], ["Y", 0.1836, 0.1162, 0.802], ["Y", 0.8055, 0.2991, 0.6532], ["Y", 0.9589, 0.7348, 0.5672], ["Y", 0.7527, 0.684, 0.6602], ["O", 0.2067, 0.7018, 0.8757], ["O", 0.026, 0.9733, 0.4596], ["O", 0.3506, 0.081, 0.939], ["O", 0.7137, 0.3384, 0.709], ["O", 0.0827, 0.5064, 0.9152], ["O", 0.3379, 0.3029, 0.8813], ["O", 0.7973, 0.4978, 0.6516], ["Y", 0.5028, 0.2963, 0.8501], ["Ba", 0.6196, 0.7734, 0.5733], ["O", 0.0544, 0.2268, 0.5372], ["O", 0.7452, 0.1634, 0.4569], ["Y", 0.984, 0.5181, 0.9625], ["Y", 0.2775, 0.7061, 0.9331], ["Y", 0.8361, 0.8433, 0.8405], ["O", 0.1072, 0.7803, 0.528], ["Y", 0.0207, 0.7704, 0.4746], ["Ba", 0.7639, 0.4923, 0.8425], ["O", 0.601, 0.9231, 0.5196], ["Y", 0.3556, 0.3225, 0.7554], ["O", 0.3648, 0.1589, 0.8163], ["O", 0.9646, 0.3612, 0.6883], ["O", 0.1621, 0.0696, 0.8633], ["Ba", 0.996, 0.0099, 0.9143], ["O", 0.0126, 0.5401, 0.7426], ["O", 0.8622, 0.305, 0.8684], ["O", 0.4603, 0.9364, 0.718], ["Y", 0.9842, 0.5043, 0.6424], ["O", 0.9428, 0.3391, 0.608], ["O", 0.1863, 0.4354, 0.5299], ["Y", 0.2148, 0.8684, 0.5673], ["O", 0.2002, 0.7395, 0.454], ["O", 0.2601, 0.1578, 0.7477], ["O", 0.9553, 0.6908, 0.9385], ["O", 0.3372, 0.5283, 0.9552], ["Y", 0.4303, 0.0585, 0.7631], ["O", 0.5196, 0.1946, 0.7377], ["O", 0.2441, 0.2878, 0.5931], ["Ba", 0.9896, 0.2083, 0.472], ["O", 0.4178, 0.6916, 0.8105], ["Y", 0.4837, 0.7854, 0.8559], ["O", 0.8738, 0.76, 0.5124], ["Ba", 0.9835, 0.7665, 0.7394], ["Ba", 0.8859, 0.9286, 0.6443], ["Ba", 0.5572, 0.4695, 0.6786], ["O", 0.2169, 0.2326, 0.4663], ["O", 0.8235, 0.8195, 0.7833], ["O", 0.2006, 0.932, 0.7959], ["Ba", 0.6283, 0.0654, 0.6845], ["O", 0.3898, 0.8626, 0.4271], ["Ba", 0.5313, 0.9769, 0.9371], ["O", 0.1513, 0.8694, 0.9417], ["O", 0.125, 0.1249, 0.9644], ["O", 0.8411, 0.4318, 0.5306], ["O", 0.823, 0.0358, 0.8446], ["O", 0.385, 0.8302, 0.9675], ["Y", 0.188, 0.8781, 0.8538], ["O", 0.027, 0.5674, 0.585], ["Ba", 0.4403, 0.2138, 0.6118], ["O", 0.0087, 0.8419, 0.8627], ["O", 0.8354, 0.6724, 0.8666], ["Y", 0.0014, 0.4037, 0.5536], ["Ba", 0.4949, 0.7523, 0.4859], ["Y", 0.6435, 0.306, 0.7646], ["Ba", 0.0683, 0.3254, 0.887], ["Ba", 0.0268, 0.151, 0.7121], ["O", 0.8286, 0.3791, 0.7798], ["O", 0.051, 0.8642, 0.6013], ["O", 0.9537, 0.6875, 0.667], ["O", 0.4413, 0.2053, 0.5392], ["O", 0.667, 0.2048, 0.8139], ["O", 0.4474, 0.6617, 0.9002], ["Y", 0.4554, 0.0112, 0.5447], ["Ba", 0.6431, 0.7921, 0.7504], ["O", 0.6231, 0.6289, 0.4292], ["O", 0.8056, 0.7462, 0.602], ["O", 0.7227, 0.6103, 0.7181], ["O", 0.5904, 0.4259, 0.8827], ["O", 0.3663, 0.8536, 0.5301], ["Y", 0.1928, 0.5254, 0.7133], ["Ba", 0.7759, 0.9605, 0.4867], ["O", 0.49, 0.9976, 0.604], ["O", 0.1592, 0.5492, 0.6549], ["O", 0.5349, 0.1295, 0.8796], ["O", 0.1397, 0.6422, 0.9797], ["Ba", 0.7424, 0.2981, 0.9304], ["Ba", 0.2514, 0.9746, 0.4751], ["Ba", 0.698, 0.4753, 0.581], ["O", 0.8832, 0.3682, 0.4314], ["O", 0.8483, 0.1267, 0.6691], ["Ba", 0.2519, 0.5384, 0.5925], ["O", 0.3561, 0.4316, 0.708], ["O", 0.5937, 0.6273, 0.9758], ["O", 0.499, 0.3819, 0.7934], ["Ba", 0.451, 0.8293, 0.6527], ["O", 0.63, 0.3087, 0.6283], ["O", 0.517, 0.339, 0.9589], ["Ba", 0.3034, 0.2932, 0.9523], ["Y", 0.5105, 0.5118, 0.9324], ["Y", 0.6321, 0.0333, 0.8402], ["O", 0.2708, 0.7686, 0.6167], ["Y", 0.0219, 0.649, 0.8802], ["Ba", 0.214, 0.524, 0.4704], ["Y", 0.0356, 0.4195, 0.7877], ["O", 0.0066, 0.5872, 0.4552], ["O", 0.4052, 0.4018, 0.4363], ["O", 0.6127, 0.6132, 0.5292], ["O", 0.2161, 0.431, 0.774], ["Ba", 0.3045, 0.5336, 0.8395], ["Y", 0.8438, 0.4704, 0.7223], ["O", 0.7901, 0.5043, 0.952], ["O", 0.0381, 0.5058, 0.8382], ["Ba", 0.7812, 0.5704, 0.4843], ["O", 0.4611, 0.0747, 0.4599], ["O", 0.5788, 0.6504, 0.6373], ["O", 0.8566, 0.8324, 0.4295], ["O", 0.247, 0.0513, 0.5499]]}, "structure_after_r2scan": {"lattice_angstrom": [[11.81, 0.0, 0.0], [0.0, 11.81, 0.0], [0.0, 0.0, 36.209]], "sites_fractional": [["In", 0.9595, 0.9481, 0.4071], ["In", 0.2772, 0.2749, 0.4173], ["In", 0.9664, 0.4879, 0.409], ["In", 0.2571, 0.7563, 0.4034], ["In", 0.4719, 0.9929, 0.4148], ["In", 0.7613, 0.2453, 0.4096], ["In", 0.5054, 0.5019, 0.4052], ["In", 0.7274, 0.7302, 0.4006], ["P", 0.1264, 0.3779, 0.374], ["P", 0.3678, 0.1307, 0.3714], ["P", 0.1185, 0.8721, 0.3658], ["P", 0.3738, 0.6203, 0.3656], ["P", 0.6265, 0.3632, 0.3689], ["P", 0.879, 0.1141, 0.3689], ["P", 0.6137, 0.8858, 0.37], ["P", 0.8672, 0.6167, 0.3635], ["In", 0.0045, 0.2495, 0.329], ["In", 0.2479, 0.003, 0.3273], ["In", 0.9969, 0.7452, 0.3251], ["In", 0.2441, 0.4948, 0.327], ["In", 0.4957, 0.2451, 0.3272], ["In", 0.7471, 0.9988, 0.3269], ["In", 0.4992, 0.7527, 0.3269], ["In", 0.7426, 0.4903, 0.3251], ["P", 0.125, 0.125, 0.2854], ["P", 0.375, 0.375, 0.2854], ["P", 0.125, 0.625, 0.2854], ["P", 0.375, 0.875, 0.2854], ["P", 0.625, 0.125, 0.2854], ["P", 0.875, 0.375, 0.2854], ["P", 0.625, 0.625, 0.2854], ["P", 0.875, 0.875, 0.2854], ["In", 0.0, 0.0, 0.2446], ["In", 0.25, 0.25, 0.2446], ["In", 0.0, 0.5, 0.2446], ["In", 0.25, 0.75, 0.2446], ["In", 0.5, 0.0, 0.2446], ["In", 0.75, 0.25, 0.2446], ["In", 0.5, 0.5, 0.2446], ["In", 0.75, 0.75, 0.2446], ["P", 0.125, 0.375, 0.2038], ["P", 0.375, 0.125, 0.2038], ["P", 0.125, 0.875, 0.2038], ["P", 0.375, 0.625, 0.2038], ["P", 0.625, 0.375, 0.2038], ["P", 0.875, 0.125, 0.2038], ["P", 0.625, 0.875, 0.2038], ["P", 0.875, 0.625, 0.2038], ["In", 0.0, 0.25, 0.1631], ["In", 0.25, 0.0, 0.1631], ["In", 0.0, 0.75, 0.1631], ["In", 0.25, 0.5, 0.1631], ["In", 0.5, 0.25, 0.1631], ["In", 0.75, 0.0, 0.1631], ["In", 0.5, 0.75, 0.1631], ["In", 0.75, 0.5, 0.1631], ["P", 0.125, 0.125, 0.1223], ["P", 0.375, 0.375, 0.1223], ["P", 0.125, 0.625, 0.1223], ["P", 0.375, 0.875, 0.1223], ["P", 0.625, 0.125, 0.1223], ["P", 0.875, 0.375, 0.1223], ["P", 0.625, 0.625, 0.1223], ["P", 0.875, 0.875, 0.1223], ["In", 0.0068, 0.9954, 0.0802], ["In", 0.2576, 0.2446, 0.0785], ["In", 0.9944, 0.5042, 0.0788], ["In", 0.2376, 0.7628, 0.0811], ["In", 0.4956, 0.0033, 0.0793], ["In", 0.7551, 0.249, 0.0828], ["In", 0.504, 0.4939, 0.0837], ["In", 0.7525, 0.7487, 0.0802], ["P", 0.1285, 0.3755, 0.037], ["P", 0.3734, 0.1166, 0.0334], ["P", 0.1284, 0.8854, 0.0347], ["P", 0.3752, 0.6287, 0.0494], ["P", 0.6324, 0.3749, 0.0429], ["P", 0.8828, 0.1281, 0.042], ["P", 0.6248, 0.8749, 0.0389], ["P", 0.8799, 0.6388, 0.0354], ["In", 0.0167, 0.2261, 0.9973], ["In", 0.2369, 0.9833, 0.9764], ["In", 0.0171, 0.7868, 0.9808], ["In", 0.2436, 0.5359, 0.0059], ["In", 0.5378, 0.2262, 0.0029], ["In", 0.7644, 0.9999, 0.0023], ["In", 0.4839, 0.7456, 0.0048], ["In", 0.7156, 0.5319, 0.0039], ["Y", 0.2359, 0.2357, 0.5341], ["Ba", 0.0711, 0.1365, 0.6013], ["O", 0.8625, 0.9046, 0.9662], ["Ba", 0.7423, 0.7295, 0.9301], ["Ba", 0.3113, 0.788, 0.7565], ["O", 0.6532, 0.115, 0.975], ["O", 0.0432, 0.9062, 0.6866], ["O", 0.3489, 0.906, 0.875], ["O", 0.5121, 0.9334, 0.8014], ["Y", 0.8394, 0.1977, 0.8211], ["O", 0.6393, 0.8615, 0.8712], ["Y", 0.1114, 0.7515, 0.6572], ["O", 0.9517, 0.3206, 0.9546], ["O", 0.0099, 0.2126, 0.7938], ["O", 0.1831, 0.6919, 0.7132], ["Ba", 0.5316, 0.247, 0.4803], ["Y", 0.3261, 0.0956, 0.8781], ["O", 0.6933, 0.8474, 0.6826], ["Y", 0.1672, 0.1101, 0.8018], ["Y", 0.7933, 0.2855, 0.6541], ["Y", 0.9467, 0.7206, 0.5675], ["Y", 0.7376, 0.6712, 0.6601], ["O", 0.1918, 0.6965, 0.8761], ["O", 0.0088, 0.9672, 0.4614], ["O", 0.3388, 0.0769, 0.9393], ["O", 0.6984, 0.3224, 0.7104], ["O", 0.0702, 0.4999, 0.9145], ["O", 0.3226, 0.2946, 0.8821], ["O", 0.7804, 0.4831, 0.6534], ["Y", 0.4867, 0.289, 0.8508], ["Ba", 0.61, 0.7585, 0.5714], ["O", 0.0426, 0.2131, 0.5384], ["O", 0.7269, 0.1574, 0.457], ["Y", 0.9738, 0.5142, 0.9619], ["Y", 0.2699, 0.7061, 0.932], ["Y", 0.822, 0.8375, 0.8401], ["O", 0.0934, 0.768, 0.528], ["Y", 0.0033, 0.7579, 0.4751], ["Ba", 0.7492, 0.4857, 0.8433], ["O", 0.5878, 0.8982, 0.5164], ["Y", 0.3396, 0.3127, 0.7567], ["O", 0.3475, 0.1532, 0.8165], ["O", 0.95, 0.3505, 0.6898], ["O", 0.1476, 0.0604, 0.8626], ["Ba", 0.9883, 0.0042, 0.9142], ["O", 0.993, 0.5303, 0.7436], ["O", 0.8507, 0.2973, 0.8683], ["O", 0.4498, 0.9276, 0.7186], ["Y", 0.9675, 0.4928, 0.6431], ["O", 0.9293, 0.3249, 0.6095], ["O", 0.174, 0.4208, 0.5324], ["Y", 0.2048, 0.8519, 0.5674], ["O", 0.1837, 0.7295, 0.4534], ["O", 0.2433, 0.149, 0.7475], ["O", 0.9445, 0.6875, 0.9382], ["O", 0.3275, 0.5274, 0.9547], ["Y", 0.4092, 0.046, 0.764], ["O", 0.5019, 0.1848, 0.7412], ["O", 0.2347, 0.2684, 0.5943], ["Ba", 0.9777, 0.2003, 0.473], ["O", 0.3907, 0.6888, 0.8114], ["Y", 0.4681, 0.7844, 0.8541], ["O", 0.8579, 0.7451, 0.5132], ["Ba", 0.9653, 0.7545, 0.7379], ["Ba", 0.8728, 0.9163, 0.6447], ["Ba", 0.5418, 0.4557, 0.6781], ["O", 0.2045, 0.2319, 0.467], ["O", 0.806, 0.8102, 0.7834], ["O", 0.1949, 0.9277, 0.7947], ["Ba", 0.6208, 0.063, 0.6893], ["O", 0.3777, 0.8542, 0.4292], ["Ba", 0.5205, 0.9737, 0.9364], ["O", 0.1415, 0.8654, 0.9426], ["O", 0.1158, 0.1213, 0.9655], ["O", 0.828, 0.4145, 0.5323], ["O", 0.807, 0.0292, 0.8433], ["O", 0.3754, 0.8283, 0.9687], ["Y", 0.1754, 0.8698, 0.8519], ["O", 0.0123, 0.5533, 0.5859], ["Ba", 0.4332, 0.1884, 0.6097], ["O", 0.9957, 0.8363, 0.8621], ["O", 0.8216, 0.667, 0.8668], ["Y", 0.9881, 0.3881, 0.5556], ["Ba", 0.4773, 0.7299, 0.485], ["Y", 0.6243, 0.3015, 0.766], ["Ba", 0.0571, 0.3192, 0.8866], ["Ba", 0.0172, 0.1432, 0.7125], ["O", 0.8109, 0.3712, 0.7812], ["O", 0.0396, 0.8473, 0.6017], ["O", 0.9367, 0.6739, 0.6677], ["O", 0.4283, 0.1933, 0.5387], ["O", 0.6499, 0.1999, 0.8149], ["O", 0.4375, 0.6613, 0.9002], ["Y", 0.4428, 0.9954, 0.5384], ["Ba", 0.6269, 0.7827, 0.749], ["O", 0.6164, 0.6211, 0.4304], ["O", 0.7939, 0.7331, 0.6025], ["O", 0.7018, 0.5974, 0.7182], ["O", 0.5766, 0.4186, 0.8835], ["O", 0.35, 0.8372, 0.5283], ["Y", 0.1729, 0.5112, 0.7143], ["Ba", 0.7596, 0.95, 0.4848], ["O", 0.479, 0.9753, 0.598], ["O", 0.1419, 0.535, 0.6559], ["O", 0.5191, 0.1212, 0.8795], ["O", 0.1287, 0.6375, 0.9796], ["Ba", 0.7316, 0.2947, 0.9302], ["Ba", 0.2305, 0.9587, 0.4761], ["Ba", 0.6823, 0.4585, 0.5818], ["O", 0.8721, 0.3616, 0.433], ["O", 0.8351, 0.114, 0.6716], ["Ba", 0.2396, 0.5165, 0.5952], ["O", 0.3408, 0.4241, 0.7101], ["O", 0.5853, 0.6256, 0.9759], ["O", 0.4798, 0.3762, 0.7951], ["Ba", 0.4433, 0.8211, 0.6503], ["O", 0.6169, 0.2902, 0.6298], ["O", 0.5075, 0.3376, 0.9597], ["Ba", 0.2945, 0.2895, 0.9523], ["Y", 0.5003, 0.5109, 0.9323], ["Y", 0.6172, 0.0267, 0.8398], ["O", 0.2595, 0.7541, 0.6173], ["Y", 0.0086, 0.6437, 0.8799], ["Ba", 0.2005, 0.5157, 0.4735], ["Y", 0.0164, 0.4107, 0.7881], ["O", 0.9929, 0.5741, 0.4579], ["O", 0.3964, 0.3986, 0.4377], ["O", 0.5951, 0.5887, 0.5294], ["O", 0.1964, 0.417, 0.7747], ["Ba", 0.2848, 0.5269, 0.8393], ["Y", 0.8256, 0.4594, 0.7225], ["O", 0.7799, 0.5015, 0.9517], ["O", 0.0268, 0.5, 0.8381], ["Ba", 0.7693, 0.5522, 0.4852], ["O", 0.4486, 0.0596, 0.4667], ["O", 0.5657, 0.6384, 0.6366], ["O", 0.8513, 0.8217, 0.4304], ["O", 0.2331, 0.0363, 0.5496]]}, "definitions": "The barrier for holes is the channel's valence edge less the insulator's, and that for electrons is the insulator's conduction edge less the channel's. By our own rule, the glass's valence edge passes over one filled level for every 20 anions, which in oxides usually puts it 0.2 to 0.7 eV under the highest, and with nitrogen can put it further. Its conduction edge passes over up to as many empty levels that are spread over fewer than ten atoms.", "run_times": ["r²SCAN and HSE06 on the channel's crystal in our DFT code (8 atoms): 28 s on 16 vCPUs (AMD EPYC).", "melt, quench and vibrations of the glass with PET-MAD, 6 runs (90 atoms): 1,698 to 1,797 s each on 4 vCPUs (AMD EPYC).", "r²SCAN relaxation of the glass in our DFT code, 6 runs (90 atoms): 256 to 792 s each on 16 vCPUs (AMD EPYC, Intel Xeon).", "levels of the glass in our DFT code, once with HSE06 and twice with dielectric-dependent PBE0, 6 runs (90 atoms): 210 to 489 s each on 16 vCPUs (AMD EPYC).", "melt and quench of the insulator on the channel with PET-MAD, 10 runs (226 atoms): 480 to 1,167 s each on 16 vCPUs (AMD EPYC, Intel Xeon).", "r²SCAN relaxation of the stack in our DFT code, 10 runs (226 atoms): 223 to 738 s each on 16 vCPUs (AMD EPYC, Intel Xeon)."]}